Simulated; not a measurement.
{"formula": "Zn3InGaO6", "space_group": "R3m", "property": "Pockels effect", "method": {"name": "r²SCAN perturbation theory for χ⁽²⁾, the Raman tensors, the Born charges and the vibrations at Γ, in a clamped cell at 0 K and at low optical frequency", "program": "The DFT code, with our own scripts for combining those by Veithen, Gonze and Ghosez's formula", "known_error": "In our tests on ten bulk crystals with gaps over 1.5 eV in r²SCAN, a main entry was typically 16% from the measured one and 0.6 to 1.3 times it, but three or four times off against films of AlN and GaN, and other entries were rougher."}, "notes": ["r is in Voigt's notation, with x along a and z along c. Symmetry gives the entries that aren't listed, and all change sign in the inverted crystal.", "Each largest value is over all polarisations of the light and directions of the field. The field's sense, which isn't given, is the one that makes r positive, and its parts' signs follow that.", "A field E changes the refractive index n by −n³rE/2.", "r²SCAN can make the gap of an oxide of Zn far too narrow and the electrons' response too large, as in our tests it made ZnO's d₃₃ three times what Zu et al. (arXiv:2304.14532) measured.", "The remaining notes are on the crystal's structure and ground state.", "The gap of an oxide of Zn, Cd, In or tetravalent Sn in r²SCAN is often half the real one."], "structure": {"cell": {"a": 3.288, "c": 41.393}, "sites": [["Zn", "3a", 0, 0, 0], ["Zn", "3a", 0, 0, 0.1243], ["Zn", "3a", 0, 0, 0.5197], ["In", "3a", 0, 0, 0.2599], ["Ga", "3a", 0, 0, 0.3955], ["O", "3a", 0, 0, 0.0624], ["O", "3a", 0, 0, 0.1719], ["O", "3a", 0, 0, 0.3481], ["O", "3a", 0, 0, 0.4431], ["O", "3a", 0, 0, 0.5671], ["O", "3a", 0, 0, 0.9528]], "relaxed_in": "r²SCAN", "starting_structure": "a calculated one from the Materials Project"}, "values": {"largest_r_pm_per_V": 1.28, "largest_n3r_pm_per_V": 10.6, "largest_n3r_over_the_permittivity_along_the_field_pm_per_V": 0.93, "of_the_largest_r": {"light_polarised": "along c", "field": "along c", "electrons_part_pm_per_V": 0.83, "ions_part_pm_per_V": 0.45, "clamped_permittivity_along_the_field": 11.5, "vibrations_that_give_most": [{"frequency_cm-1": 358, "part_pm_per_V": 0.27, "kinetic_energy": "66% on O and 31% on Ga"}, {"frequency_cm-1": 133, "part_pm_per_V": 0.21, "kinetic_energy": "36% on In, 25% on Ga, 23% on O and 16% on Zn"}, {"frequency_cm-1": 242, "part_pm_per_V": 0.1, "kinetic_energy": "69% on Zn, 13% on Ga and 13% on O"}]}, "r_pm_per_V": {"r33": 1.28, "r13": 0.13, "r51": -0.13, "r22": -0.12}, "electrons_parts_pm_per_V": {"r33": 0.83, "r13": -0.15, "r51": -0.15, "r22": 0.07}, "ions_parts_pm_per_V": {"r33": 0.45, "r13": 0.29, "r51": 0.02, "r22": -0.19}, "refractive_indices_for_light_polarised": {"across c": 2.03, "along c": 2.027}}, "ground_state": {"method": "r²SCAN", "program": "dft", "energy_above_hull_meV_per_atom": 14, "magnetic_order": "none"}, "notes_on_the_results": {"notes": ["The electrons' response keeps r²SCAN's own gap, which is about 1.6 eV on its k-mesh, though a mesh can miss the band edges. The cell is clamped, as above its acoustic resonances, so the part that a piezoelectric strain adds is left out.", "The product n³r is largest for about the same light and field as r.", "The ratio of n³r to the clamped permittivity along the field is largest for about the same light and field as r."]}, "run_times": {"this_property": ["r²SCAN DFPT Raman tensors and χ⁽²⁾ with their ground state (11 atoms, 100 k-points, 675-point k-mesh for the density and further k-points of its own for the field's response): 3.9 min on 16 vCPUs (AMD EPYC).", "r²SCAN DFPT Γ-point phonons, permittivity and Born charges with their ground state (11 atoms, 128 k-points, further k-points of its own for the field's response): 62 s on 16 vCPUs (AMD EPYC).", "Together these used 78 vCPU-minutes."]}}